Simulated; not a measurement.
{"formula": "Ca2MgRhO6", "space_group": "P2_1/c", "property": "band gap", "method": {"name": "HSE06, without phonons or spin–orbit coupling", "program": "dft", "known_error": "In our one test on a magnet of a 4d or 5d metal HSE06's gap was about 2 eV wider than the measured one, and in 44 magnetic insulators of 3d metals it missed by 0.7 eV on average."}, "notes": ["Whether the gap is direct is judged in the zone of the magnetic cell, which is twice as large as the crystal's primitive cell and folds its bands.", "The remaining notes are on the crystal's structure and ground state.", "r²SCAN can choose the wrong magnetic order, or give one to a crystal that really has none."], "caution": "Some of these results are doubtful; see the notes after them.", "structure": {"cell": {"a": 5.367, "b": 5.535, "c": 9.337, "beta": 124.97}, "sites": [["Ca", "4e", 0.2618, 0.0562, 0.7487], ["Mg", "2a", 0, 0, 0], ["Rh", "2d", 0.5, 0, 0.5], ["O", "4e", 0.1692, 0.0252, 0.258], ["O", "4e", 0.2551, 0.6958, 0.0445], ["O", "4e", 0.3562, 0.2135, 0.0484]], "relaxed_in": "r²SCAN", "starting_structure": "a calculated one from the Alexandria database"}, "values": {"band_gap_eV": 1.35, "gap_type": "direct", "least_direct_gap_eV": 1.35}, "ground_state": {"method": "r²SCAN", "program": "dft", "energy_above_hull_meV_per_atom": 23, "band_gap_eV": 0.35, "magnetic_order": "antiferromagnetic"}, "notes_on_the_results": {"notes": ["HSE06 can hold up moments and open a false gap in a compound of a 4d or 5d metal that is really a metal, as many ruthenates and molybdates are.", "The remaining notes are on the crystal's structure and ground state.", "The ground state leaves out spin–orbit coupling, which is strong on Rh, and can change or remove the moments, and with them the order and any gap."]}, "run_times": {"this_property": ["HSE06 single point with band energies (40 atoms, 16 k-points, bands at 1 k-point, spin-polarised): 2.1 min on 16 vCPUs (AMD EPYC)."]}}